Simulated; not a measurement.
{"material": "amorphous Si₁O₁.₄₅N₀.₃₆ on 3C-SiC", "family": "amorphous insulators on silicon, germanium and other cubic channels", "design": {"channel": "3C-SiC", "host": "Si", "guest": "Si", "share": 0.4, "nitrogen": 0.2}, "what": "one periodic stack of amorphous Si₁O₁.₄₅N₀.₃₆ and 3C-SiC(001), with two interfaces", "formula": "C60N16O64Si104", "method": "A stack is periodic, with two abrupt interfaces on 3C-SiC(001), and has no native oxide, interlayer, hydrogen or fixed charge. Both of the channel's faces end in Si. The insulator has just enough extra anions to take the electrons of the faces' cut bonds. The insulator was melted and quenched between the faces by the learned potential PET-MAD, with every mass set to 25 u, under restraints that keep the channel whole, its back bonds free of anions, the anions apart and the film unpolarised. Then r²SCAN relaxed it for up to about eight steps at one k-point, with the channel's inner planes held, and lined up the two sides by the potentials at their atoms. The insulator's edges are medians over 6 cells of the glass alone, which PET-MAD quenched and r²SCAN relaxed. They are from PBE0 with 1/ε∞ of exact exchange, in one snapshot of PET-MAD's zero-point and 300 K vibrations. The channel's edges are HSE06's at r²SCAN's lattice, with the valence edge raised as spin–orbit coupling raises r²SCAN's. The code is our DFT code, but for the channel's lattice and spin–orbit shift and the glass's ε∞, which are VASP's.", "check_against_measurements": {"summary": "This method failed its check, against internal photoemission from one group on 12 channels and photoemission from seven groups on silicon. Between channels, a change in the insulator's conduction edge over the channel's valence edge was 0.68 eV off (root mean square), where 0.5 was allowed and predicting no change gives 0.70. A change of insulator was 0.69 eV off for electrons, against 0.64, and 0.87 for holes, against 0.92. Without silica, both were about twice as far off as predicting no change. Against internal photoemission, the conduction edges of insulators other than silica lay 0.5 eV too low on silicon, on average, and 0.5 eV too high on germanium. Barriers for holes were 0.7 eV too high on average, and Al₂O₃'s and HfO₂'s on silicon 0.9 to 2.3 eV too high. Nine of the alloy channels weren't compared, SiGe among them. The channel's gap, which the barrier for electrons subtracts, is unchecked, as are the density, the permittivity and the bonds.", "properties": {}}, "caveats": ["The potential feels no long-range field, and it sets where the ions near the interface end up, and so the interface's dipole. Melting eight pairs again in r²SCAN moved their mean barriers by up to 0.7 eV, and the standard errors leave that out.", "A stack has a gap if r²SCAN gives it over 0.3 eV at its one k-point. The others are averaged in, and the mean is unsound if they are the majority.", "By our own rule, a cell is partly crystallised if its cations' strongest Bragg peak is over half a perfect crystal's. Glassy ones have 0.15 to 0.4 of it, and some lie between.", "The hybrid's gaps of these glasses can miss those of real films by about 2 eV either way. Silica's is 9.9 eV against a measured 8.9 (Afanas'ev and Stesmans, 2000)."], "against_photoemission": "This very pair wasn't compared. In the check's SiO₂ on 3C-SiC, the insulator's conduction edge over the channel's valence edge is within 0.1 eV of one group's measured value, and the barrier for holes is 1.09 eV above what follows from that group's gap of the insulator. Nitrogen moves the valence edge, and this design may miss by another amount.", "this_stack": {"electron_barrier_ev": 4.072, "hole_barrier_ev": 1.106, "r2scan_gap_at_one_k_point_ev": 0.77}, "mean_of_all_stacks": {"electron_barrier_ev": 3.567, "hole_barrier_ev": 1.606, "percent_with_a_gap": 80.0}, "partly_crystallised": false, "strongest_bragg_peak_of_the_cations": 0.268, "mean_atom_of_the_channel_faces": {"bonds_to_insulator_anions": 2.0, "bonds_to_insulator_cations": 0.05, "bonds_along_the_face": 0.0, "share_with_under_four_bonds": 0.0}, "largest_force_left_ev_angstrom": 0.038, "quench_ps": 13.8, "structure_from_learned_potential": {"lattice_angstrom": [[8.708, 4.354, 0.0], [-4.354, 8.708, 0.0], [0.0, 0.0, 30.647]], "sites_fractional": [["Si", 0.0139, 0.0044, 0.4234], ["Si", 0.297, 0.102, 0.4232], ["Si", 0.2289, 0.4142, 0.4256], ["Si", 0.5122, 0.5036, 0.4241], ["Si", 0.3698, 0.8098, 0.4296], ["Si", 0.7299, 0.907, 0.4316], ["Si", 0.5765, 0.1942, 0.4183], ["Si", 0.8759, 0.2967, 0.4251], ["Si", 0.8049, 0.5944, 0.4265], ["Si", 0.0929, 0.6957, 0.4235], ["C", 0.2488, 0.2558, 0.3908], ["C", 0.344, 0.9509, 0.3891], ["C", 0.4545, 0.6614, 0.3945], ["C", 0.5478, 0.3526, 0.3869], ["C", 0.6491, 0.0413, 0.3919], ["C", 0.7541, 0.7511, 0.3946], ["C", 0.8493, 0.4475, 0.3891], ["C", 0.9502, 0.1554, 0.3919], ["C", 0.0501, 0.8497, 0.3896], ["C", 0.1542, 0.5498, 0.3893], ["Si", 0.0998, 0.2049, 0.3551], ["Si", 0.1985, 0.8992, 0.3536], ["Si", 0.3038, 0.6034, 0.3551], ["Si", 0.3975, 0.3013, 0.3533], ["Si", 0.4983, 0.9948, 0.355], ["Si", 0.602, 0.7052, 0.3569], ["Si", 0.6999, 0.4002, 0.3531], ["Si", 0.7986, 0.0991, 0.355], ["Si", 0.8997, 0.7997, 0.3551], ["Si", 0.0026, 0.498, 0.3545], ["C", 0.15, 0.05, 0.3197], ["C", 0.45, 0.15, 0.3197], ["C", 0.35, 0.45, 0.3197], ["C", 0.65, 0.55, 0.3197], ["C", 0.55, 0.85, 0.3197], ["C", 0.85, 0.95, 0.3197], ["C", 0.75, 0.25, 0.3197], ["C", 0.05, 0.35, 0.3197], ["C", 0.95, 0.65, 0.3197], ["C", 0.25, 0.75, 0.3197], ["Si", 0.0, 0.0, 0.2841], ["Si", 0.3, 0.1, 0.2841], ["Si", 0.2, 0.4, 0.2841], ["Si", 0.5, 0.5, 0.2841], ["Si", 0.4, 0.8, 0.2841], ["Si", 0.7, 0.9, 0.2841], ["Si", 0.6, 0.2, 0.2841], ["Si", 0.9, 0.3, 0.2841], ["Si", 0.8, 0.6, 0.2841], ["Si", 0.1, 0.7, 0.2841], ["C", 0.25, 0.25, 0.2486], ["C", 0.35, 0.95, 0.2486], ["C", 0.45, 0.65, 0.2486], ["C", 0.55, 0.35, 0.2486], ["C", 0.65, 0.05, 0.2486], ["C", 0.75, 0.75, 0.2486], ["C", 0.85, 0.45, 0.2486], ["C", 0.95, 0.15, 0.2486], ["C", 0.05, 0.85, 0.2486], ["C", 0.15, 0.55, 0.2486], ["Si", 0.1, 0.2, 0.2131], ["Si", 0.2, 0.9, 0.2131], ["Si", 0.3, 0.6, 0.2131], ["Si", 0.4, 0.3, 0.2131], ["Si", 0.5, 1.0, 0.2131], ["Si", 0.6, 0.7, 0.2131], ["Si", 0.7, 0.4, 0.2131], ["Si", 0.8, 0.1, 0.2131], ["Si", 0.9, 0.8, 0.2131], ["Si", 1.0, 0.5, 0.2131], ["C", 0.15, 0.05, 0.1776], ["C", 0.45, 0.15, 0.1776], ["C", 0.35, 0.45, 0.1776], ["C", 0.65, 0.55, 0.1776], ["C", 0.55, 0.85, 0.1776], ["C", 0.85, 0.95, 0.1776], ["C", 0.75, 0.25, 0.1776], ["C", 0.05, 0.35, 0.1776], ["C", 0.95, 0.65, 0.1776], ["C", 0.25, 0.75, 0.1776], ["Si", 0.0, 0.0, 0.1421], ["Si", 0.3, 0.1, 0.1421], ["Si", 0.2, 0.4, 0.1421], ["Si", 0.5, 0.5, 0.1421], ["Si", 0.4, 0.8, 0.1421], ["Si", 0.7, 0.9, 0.1421], ["Si", 0.6, 0.2, 0.1421], ["Si", 0.9, 0.3, 0.1421], ["Si", 0.8, 0.6, 0.1421], ["Si", 0.1, 0.7, 0.1421], ["C", 0.25, 0.25, 0.1066], ["C", 0.35, 0.95, 0.1066], ["C", 0.45, 0.65, 0.1066], ["C", 0.55, 0.35, 0.1066], ["C", 0.65, 0.05, 0.1066], ["C", 0.75, 0.75, 0.1066], ["C", 0.85, 0.45, 0.1066], ["C", 0.95, 0.15, 0.1066], ["C", 0.05, 0.85, 0.1066], ["C", 0.15, 0.55, 0.1066], ["Si", 0.1038, 0.2034, 0.0692], ["Si", 0.2012, 0.9054, 0.0709], ["Si", 0.2961, 0.6011, 0.0716], ["Si", 0.3942, 0.2988, 0.068], ["Si", 0.5047, 0.0011, 0.0683], ["Si", 0.6016, 0.7011, 0.0714], ["Si", 0.6984, 0.3997, 0.0725], ["Si", 0.7959, 0.0999, 0.0701], ["Si", 0.8977, 0.8015, 0.0723], ["Si", 0.9994, 0.5011, 0.0723], ["C", 0.1577, 0.0565, 0.0312], ["C", 0.4531, 0.1474, 0.0285], ["C", 0.3343, 0.4535, 0.0331], ["C", 0.647, 0.5477, 0.0379], ["C", 0.5579, 0.8489, 0.0325], ["C", 0.8483, 0.9476, 0.0348], ["C", 0.7445, 0.254, 0.0357], ["C", 0.0468, 0.3553, 0.0346], ["C", 0.9469, 0.651, 0.0385], ["C", 0.249, 0.7531, 0.0373], ["Si", 0.9984, 0.0063, 0.0014], ["Si", 0.3165, 0.0724, 0.9895], ["Si", 0.1712, 0.4341, 0.9947], ["Si", 0.4913, 0.5111, 0.0038], ["Si", 0.4025, 0.7895, 0.0019], ["Si", 0.7205, 0.8695, 0.9945], ["Si", 0.5957, 0.2378, 0.996], ["Si", 0.8964, 0.3005, 0.0018], ["Si", 0.8019, 0.5836, 0.0039], ["Si", 0.0898, 0.7201, 0.0046], ["Si", 0.2759, 0.3625, 0.724], ["O", 0.0745, 0.5308, 0.6201], ["O", 0.9814, 0.6847, 0.8187], ["O", 0.1545, 0.0553, 0.4492], ["O", 0.9158, 0.9388, 0.8442], ["Si", 0.5934, 0.2083, 0.5627], ["Si", 0.6554, 0.4321, 0.7973], ["O", 0.0456, 0.8607, 0.9775], ["O", 0.6716, 0.3357, 0.7519], ["O", 0.3638, 0.1243, 0.8339], ["O", 0.6348, 0.5951, 0.8032], ["O", 0.0693, 0.4361, 0.7952], ["Si", 0.2196, 0.0566, 0.8474], ["O", 0.3214, 0.3743, 0.8839], ["O", 0.213, 0.3718, 0.5674], ["O", 0.4869, 0.7871, 0.8128], ["Si", 0.8679, 0.1691, 0.6119], ["O", 0.7302, 0.0708, 0.7199], ["O", 0.1531, 0.2989, 0.695], ["O", 0.4836, 0.8011, 0.5423], ["O", 0.6091, 0.8454, 0.6919], ["O", 0.2368, 0.7186, 0.5793], ["O", 0.5303, 0.3792, 0.9751], ["O", 0.6356, 0.3243, 0.5252], ["N", 0.4982, 0.3666, 0.816], ["Si", 0.203, 0.7005, 0.7152], ["O", 0.5655, 0.5859, 0.6762], ["O", 0.4402, 0.1586, 0.4473], ["O", 0.2853, 0.277, 0.769], ["N", 0.9587, 0.628, 0.4553], ["O", 0.7784, 0.132, 0.8002], ["Si", 0.3482, 0.845, 0.9121], ["Si", 0.3651, 0.4133, 0.5837], ["Si", 0.1072, 0.5578, 0.8274], ["O", 0.4599, 0.7514, 0.6229], ["Si", 0.4248, 0.4996, 0.6797], ["O", 0.1537, 0.3443, 0.9501], ["Si", 0.3529, 0.7302, 0.7914], ["O", 0.3218, 0.1608, 0.9437], ["N", 0.0598, 0.7722, 0.7405], ["Si", 0.1155, 0.6364, 0.9162], ["N", 0.8633, 0.0104, 0.5936], ["Si", 0.4197, 0.2228, 0.7961], ["N", 0.5053, 0.812, 0.8952], ["N", 0.2987, 0.8205, 0.7477], ["Si", 0.1426, 0.9257, 0.7545], ["O", 0.878, 0.963, 0.4507], ["O", 0.6618, 0.8756, 0.4787], ["Si", 0.4025, 0.703, 0.576], ["Si", 0.5826, 0.6936, 0.8491], ["Si", 0.7513, 0.9082, 0.7117], ["N", 0.2827, 0.5934, 0.8187], ["Si", 0.4015, 0.4698, 0.8497], ["O", 0.1923, 0.7371, 0.6639], ["Si", 0.2344, 0.2637, 0.9121], ["O", 0.4491, 0.6481, 0.9766], ["O", 0.4312, 0.546, 0.5579], ["N", 0.9325, 0.1483, 0.972], ["O", 0.8131, 0.4014, 0.8142], ["N", 0.352, 0.9124, 0.9655], ["Si", 0.7162, 0.3783, 0.4849], ["O", 0.0943, 0.047, 0.721], ["Si", 0.9111, 0.6992, 0.7567], ["O", 0.3577, 0.4762, 0.6322], ["Si", 0.1233, 0.6915, 0.6179], ["O", 0.4506, 0.2721, 0.5796], ["Si", 0.9179, 0.4112, 0.7712], ["O", 0.7262, 0.7582, 0.6198], ["O", 0.9578, 0.2929, 0.5866], ["O", 0.0082, 0.5173, 0.5392], ["O", 0.2652, 0.7001, 0.9097], ["O", 0.7569, 0.7149, 0.975], ["Si", 0.5967, 0.7355, 0.6523], ["O", 0.6565, 0.0123, 0.8635], ["N", 0.6619, 0.5231, 0.4564], ["O", 0.6613, 0.1943, 0.9495], ["O", 0.3753, 0.4532, 0.4494], ["O", 0.9902, 0.7772, 0.6065], ["N", 0.7377, 0.7518, 0.8683], ["O", 0.1497, 0.9963, 0.8027], ["O", 0.8472, 0.444, 0.9761], ["O", 0.7053, 0.2201, 0.6008], ["O", 0.5207, 0.1278, 0.7675], ["Si", 0.7995, 0.1125, 0.9365], ["O", 0.1448, 0.176, 0.8767], ["Si", 0.0594, 0.4211, 0.581], ["O", 0.5613, 0.0645, 0.5349], ["N", 0.8884, 0.3621, 0.478], ["Si", 0.8605, 0.8678, 0.6224], ["O", 0.51, 0.5635, 0.8741], ["O", 0.2299, 0.7408, 0.4505], ["N", 0.7376, 0.9474, 0.9437], ["O", 0.998, 0.7474, 0.9019], ["O", 0.2494, 0.9324, 0.8796], ["Si", 0.8037, 0.0649, 0.8467], ["Si", 0.6559, 0.8841, 0.8981], ["O", 0.8526, 0.1574, 0.8883], ["Si", 0.6798, 0.1687, 0.7589], ["N", 0.2889, 0.5443, 0.7171], ["Si", 0.5324, 0.9189, 0.51], ["O", 0.4281, 0.3455, 0.7005], ["O", 0.8703, 0.889, 0.6758], ["O", 0.091, 0.52, 0.8784], ["O", 0.4164, 0.9055, 0.4708], ["N", 0.8825, 0.5451, 0.7398], ["N", 0.1174, 0.5874, 0.9697], ["O", 0.7122, 0.2428, 0.4472], ["Si", 0.9048, 0.7787, 0.8596], ["O", 0.9421, 0.2652, 0.7455], ["Si", 0.0244, 0.1953, 0.7052], ["Si", 0.0047, 0.4875, 0.4885], ["O", 0.7977, 0.8237, 0.7557], ["O", 0.1365, 0.4064, 0.4688], ["O", 0.9282, 0.1872, 0.6624]]}, "structure_after_r2scan": {"lattice_angstrom": [[8.708, 4.354, 0.0], [-4.354, 8.708, 0.0], [0.0, 0.0, 30.647]], "sites_fractional": [["Si", 0.014, 0.0039, 0.4242], ["Si", 0.2969, 0.1015, 0.4238], ["Si", 0.2287, 0.4124, 0.4257], ["Si", 0.5118, 0.5027, 0.425], ["Si", 0.3717, 0.8085, 0.4304], ["Si", 0.7314, 0.9046, 0.4318], ["Si", 0.5766, 0.1926, 0.4189], ["Si", 0.8771, 0.2961, 0.4258], ["Si", 0.806, 0.593, 0.4279], ["Si", 0.0943, 0.6946, 0.4248], ["C", 0.2499, 0.255, 0.3909], ["C", 0.345, 0.95, 0.3899], ["C", 0.4553, 0.6608, 0.3948], ["C", 0.5483, 0.3518, 0.3876], ["C", 0.6497, 0.0405, 0.3922], ["C", 0.7557, 0.7495, 0.3948], ["C", 0.8496, 0.447, 0.3896], ["C", 0.951, 0.1549, 0.3922], ["C", 0.0507, 0.8489, 0.3903], ["C", 0.1541, 0.5493, 0.3897], ["Si", 0.1003, 0.2047, 0.3553], ["Si", 0.199, 0.8988, 0.3543], ["Si", 0.3036, 0.6032, 0.3556], ["Si", 0.3982, 0.3015, 0.3537], ["Si", 0.4985, 0.9946, 0.3553], ["Si", 0.6028, 0.7045, 0.3573], ["Si", 0.7001, 0.3999, 0.3536], ["Si", 0.7988, 0.0991, 0.3554], ["Si", 0.9007, 0.7994, 0.3556], ["Si", 0.0024, 0.4978, 0.3549], ["C", 0.15, 0.05, 0.3197], ["C", 0.45, 0.15, 0.3197], ["C", 0.35, 0.45, 0.3197], ["C", 0.65, 0.55, 0.3197], ["C", 0.55, 0.85, 0.3197], ["C", 0.85, 0.95, 0.3197], ["C", 0.75, 0.25, 0.3197], ["C", 0.05, 0.35, 0.3197], ["C", 0.95, 0.65, 0.3197], ["C", 0.25, 0.75, 0.3197], ["Si", 0.0, 0.0, 0.2841], ["Si", 0.3, 0.1, 0.2841], ["Si", 0.2, 0.4, 0.2841], ["Si", 0.5, 0.5, 0.2841], ["Si", 0.4, 0.8, 0.2841], ["Si", 0.7, 0.9, 0.2841], ["Si", 0.6, 0.2, 0.2841], ["Si", 0.9, 0.3, 0.2841], ["Si", 0.8, 0.6, 0.2841], ["Si", 0.1, 0.7, 0.2841], ["C", 0.25, 0.25, 0.2486], ["C", 0.35, 0.95, 0.2486], ["C", 0.45, 0.65, 0.2486], ["C", 0.55, 0.35, 0.2486], ["C", 0.65, 0.05, 0.2486], ["C", 0.75, 0.75, 0.2486], ["C", 0.85, 0.45, 0.2486], ["C", 0.95, 0.15, 0.2486], ["C", 0.05, 0.85, 0.2486], ["C", 0.15, 0.55, 0.2486], ["Si", 0.1, 0.2, 0.2131], ["Si", 0.2, 0.9, 0.2131], ["Si", 0.3, 0.6, 0.2131], ["Si", 0.4, 0.3, 0.2131], ["Si", 0.5, 1.0, 0.2131], ["Si", 0.6, 0.7, 0.2131], ["Si", 0.7, 0.4, 0.2131], ["Si", 0.8, 0.1, 0.2131], ["Si", 0.9, 0.8, 0.2131], ["Si", 1.0, 0.5, 0.2131], ["C", 0.15, 0.05, 0.1776], ["C", 0.45, 0.15, 0.1776], ["C", 0.35, 0.45, 0.1776], ["C", 0.65, 0.55, 0.1776], ["C", 0.55, 0.85, 0.1776], ["C", 0.85, 0.95, 0.1776], ["C", 0.75, 0.25, 0.1776], ["C", 0.05, 0.35, 0.1776], ["C", 0.95, 0.65, 0.1776], ["C", 0.25, 0.75, 0.1776], ["Si", 0.0, 0.0, 0.1421], ["Si", 0.3, 0.1, 0.1421], ["Si", 0.2, 0.4, 0.1421], ["Si", 0.5, 0.5, 0.1421], ["Si", 0.4, 0.8, 0.1421], ["Si", 0.7, 0.9, 0.1421], ["Si", 0.6, 0.2, 0.1421], ["Si", 0.9, 0.3, 0.1421], ["Si", 0.8, 0.6, 0.1421], ["Si", 0.1, 0.7, 0.1421], ["C", 0.25, 0.25, 0.1066], ["C", 0.35, 0.95, 0.1066], ["C", 0.45, 0.65, 0.1066], ["C", 0.55, 0.35, 0.1066], ["C", 0.65, 0.05, 0.1066], ["C", 0.75, 0.75, 0.1066], ["C", 0.85, 0.45, 0.1066], ["C", 0.95, 0.15, 0.1066], ["C", 0.05, 0.85, 0.1066], ["C", 0.15, 0.55, 0.1066], ["Si", 0.1043, 0.2016, 0.0691], ["Si", 0.2015, 0.9038, 0.0707], ["Si", 0.2965, 0.5994, 0.0716], ["Si", 0.3953, 0.2972, 0.0681], ["Si", 0.5048, 0.9996, 0.0685], ["Si", 0.6023, 0.7, 0.0714], ["Si", 0.699, 0.3981, 0.0726], ["Si", 0.7966, 0.0987, 0.0702], ["Si", 0.8981, 0.8002, 0.0722], ["Si", 0.0001, 0.4997, 0.0721], ["C", 0.1588, 0.0546, 0.0316], ["C", 0.4542, 0.1451, 0.0292], ["C", 0.3356, 0.4505, 0.0339], ["C", 0.6479, 0.5458, 0.0388], ["C", 0.5587, 0.8476, 0.0335], ["C", 0.8487, 0.9466, 0.0355], ["C", 0.7455, 0.2519, 0.0363], ["C", 0.0482, 0.3527, 0.035], ["C", 0.9475, 0.6494, 0.0388], ["C", 0.2494, 0.7507, 0.0379], ["Si", 0.9993, 0.0036, 0.002], ["Si", 0.319, 0.0682, 0.99], ["Si", 0.1749, 0.4277, 0.9953], ["Si", 0.4932, 0.5072, 0.0049], ["Si", 0.4038, 0.7868, 0.0032], ["Si", 0.7205, 0.8687, 0.9954], ["Si", 0.5978, 0.2328, 0.9967], ["Si", 0.8972, 0.2985, 0.0022], ["Si", 0.802, 0.5821, 0.0047], ["Si", 0.0913, 0.7156, 0.0049], ["Si", 0.2931, 0.3419, 0.7243], ["O", 0.0897, 0.508, 0.6213], ["O", 0.9945, 0.6696, 0.8209], ["O", 0.1548, 0.0547, 0.4497], ["O", 0.9273, 0.9254, 0.8469], ["Si", 0.607, 0.1967, 0.5635], ["Si", 0.6709, 0.4116, 0.7984], ["O", 0.0465, 0.8574, 0.979], ["O", 0.6834, 0.3157, 0.753], ["O", 0.3728, 0.1108, 0.8359], ["O", 0.6536, 0.5747, 0.806], ["O", 0.083, 0.4191, 0.7975], ["Si", 0.2274, 0.0439, 0.8482], ["O", 0.3306, 0.3617, 0.8844], ["O", 0.2298, 0.3597, 0.5665], ["O", 0.5024, 0.7668, 0.8139], ["Si", 0.8843, 0.1495, 0.6121], ["O", 0.7408, 0.0508, 0.7202], ["O", 0.1705, 0.2771, 0.6958], ["O", 0.4937, 0.7892, 0.5429], ["O", 0.6232, 0.8237, 0.6925], ["O", 0.2525, 0.6968, 0.5804], ["O", 0.5329, 0.3749, 0.9768], ["O", 0.6398, 0.3163, 0.5261], ["N", 0.5134, 0.3492, 0.8182], ["Si", 0.2188, 0.6801, 0.7162], ["O", 0.5813, 0.5651, 0.6766], ["O", 0.4406, 0.156, 0.448], ["O", 0.3021, 0.26, 0.77], ["N", 0.9611, 0.6251, 0.4569], ["O", 0.7952, 0.1128, 0.7999], ["Si", 0.3561, 0.8365, 0.9135], ["Si", 0.3805, 0.3985, 0.5846], ["Si", 0.1195, 0.5436, 0.8288], ["O", 0.4768, 0.7341, 0.6235], ["Si", 0.4399, 0.48, 0.6803], ["O", 0.1612, 0.3362, 0.951], ["Si", 0.3681, 0.712, 0.7921], ["O", 0.3277, 0.1543, 0.9443], ["N", 0.0756, 0.7513, 0.7421], ["Si", 0.1246, 0.626, 0.9173], ["N", 0.8768, 0.9907, 0.5958], ["Si", 0.4343, 0.2056, 0.7979], ["N", 0.5133, 0.801, 0.8976], ["N", 0.3128, 0.8025, 0.7488], ["Si", 0.1575, 0.9067, 0.7553], ["O", 0.8779, 0.9632, 0.4512], ["O", 0.6654, 0.8654, 0.4785], ["Si", 0.4182, 0.6868, 0.5767], ["Si", 0.598, 0.6739, 0.8498], ["Si", 0.7644, 0.8888, 0.7118], ["N", 0.2957, 0.5782, 0.8205], ["Si", 0.4141, 0.4554, 0.8505], ["O", 0.2078, 0.7146, 0.6649], ["Si", 0.2396, 0.2547, 0.9124], ["O", 0.4512, 0.6449, 0.9788], ["O", 0.4517, 0.5299, 0.5595], ["N", 0.9328, 0.1454, 0.9731], ["O", 0.8282, 0.3788, 0.815], ["N", 0.3547, 0.908, 0.9668], ["Si", 0.7158, 0.3755, 0.4856], ["O", 0.107, 0.0275, 0.7223], ["Si", 0.9235, 0.6817, 0.7556], ["O", 0.3688, 0.4607, 0.6332], ["Si", 0.1387, 0.6688, 0.6189], ["O", 0.4657, 0.2567, 0.5831], ["Si", 0.9341, 0.3918, 0.7723], ["O", 0.7443, 0.7348, 0.6211], ["O", 0.9794, 0.2701, 0.5869], ["O", 0.0183, 0.502, 0.5407], ["O", 0.2739, 0.6907, 0.9121], ["O", 0.7554, 0.7135, 0.9768], ["Si", 0.6133, 0.7143, 0.6527], ["O", 0.6659, 0.9975, 0.8629], ["N", 0.6613, 0.5212, 0.4575], ["O", 0.6644, 0.1893, 0.9505], ["O", 0.3739, 0.4531, 0.4499], ["O", 0.0063, 0.7549, 0.6081], ["N", 0.7483, 0.7377, 0.8706], ["O", 0.1616, 0.9764, 0.8038], ["O", 0.8472, 0.4427, 0.9775], ["O", 0.7243, 0.2084, 0.5998], ["O", 0.5358, 0.1072, 0.7708], ["Si", 0.8018, 0.1072, 0.9367], ["O", 0.1506, 0.1645, 0.8772], ["Si", 0.0747, 0.4025, 0.581], ["O", 0.5716, 0.0535, 0.5357], ["N", 0.8872, 0.3612, 0.4787], ["Si", 0.8767, 0.8475, 0.6231], ["O", 0.5204, 0.5495, 0.8761], ["O", 0.2318, 0.74, 0.4513], ["N", 0.7413, 0.9427, 0.9444], ["O", 0.0056, 0.7352, 0.9039], ["O", 0.2547, 0.9222, 0.8816], ["Si", 0.8142, 0.0506, 0.8472], ["Si", 0.6636, 0.8725, 0.8985], ["O", 0.8565, 0.148, 0.8885], ["Si", 0.693, 0.1491, 0.7594], ["N", 0.3065, 0.5242, 0.7189], ["Si", 0.539, 0.9089, 0.5107], ["O", 0.4443, 0.3251, 0.7004], ["O", 0.8855, 0.8664, 0.6771], ["O", 0.1025, 0.5076, 0.8802], ["O", 0.4204, 0.8992, 0.4724], ["N", 0.8947, 0.5258, 0.7417], ["N", 0.1208, 0.5805, 0.9711], ["O", 0.7121, 0.2409, 0.4481], ["Si", 0.9156, 0.7642, 0.8607], ["O", 0.9594, 0.247, 0.7463], ["Si", 0.0397, 0.1764, 0.7057], ["Si", 0.0071, 0.4822, 0.4895], ["O", 0.811, 0.8061, 0.7565], ["O", 0.1349, 0.3985, 0.4684], ["O", 0.9421, 0.1698, 0.6632]]}, "definitions": "The barrier for holes is the channel's valence edge less the insulator's, and that for electrons is the insulator's conduction edge less the channel's. By our own rule, the glass's valence edge passes over one filled level for every 20 anions, which in oxides usually puts it 0.2 to 0.7 eV under the highest, and with nitrogen can put it further. Its conduction edge passes over up to as many empty levels that are spread over fewer than ten atoms.", "run_times": ["r²SCAN and HSE06 on the channel's crystal in our DFT code (8 atoms): 9 s on 16 vCPUs (AMD EPYC).", "melt, quench and vibrations of the glass with PET-MAD, 6 runs (121 atoms): 1,526 to 1,768 s each on 4 vCPUs (Intel Xeon).", "r²SCAN relaxation of the glass in our DFT code, 6 runs (121 atoms): 119 to 493 s each on 16 vCPUs (AMD EPYC, Intel Xeon).", "levels of the glass in our DFT code, once with HSE06 and twice with dielectric-dependent PBE0, 6 runs (121 atoms): 172 to 542 s each on 16 vCPUs (AMD EPYC, Intel Xeon).", "melt and quench of the insulator on the channel with PET-MAD, 10 runs (244 atoms): 633 to 1,886 s each on 16 vCPUs (AMD EPYC, Intel Xeon).", "r²SCAN relaxation of the stack in our DFT code, 10 runs (244 atoms): 61 to 197 s each on 16 vCPUs (AMD EPYC, Intel Xeon)."]}